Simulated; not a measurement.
{"formula": "La2SiN3", "space_group": "Cmce", "property": "electric field gradients and quadrupole couplings", "method": {"name": "r²SCAN", "program": "dft", "known_error": "In our tests on 74 crystals, 83 quadrupole couplings of various elements lay typically 10% from the measured ones, and within 25% four times in five, though small ones can be far off."}, "notes": ["The gradients are for atoms at rest. Vzz is the tensor's principal value of largest size. A coupling is the size of eQVzz/h, for the isotope's tabulated quadrupole moment Q (Stone, IAEA, INDC(NDS)-0833, 2021). A site's number counts its element's sites in the structure's order."], "caution": "Some of these results are doubtful; see the notes after them.", "values": {"sites": {"La1": {"Vzz_1e21_V_per_m2": 14.5, "asymmetry": 0.81, "isotope": "139La", "quadrupole_coupling_size_MHz": 72.5, "highest_NQR_line_MHz": 14.4}, "La2": {"Vzz_1e21_V_per_m2": -8.56, "asymmetry": 0.89, "isotope": "139La", "quadrupole_coupling_size_MHz": 42.7, "highest_NQR_line_MHz": 8.36}, "Si": {"Vzz_1e21_V_per_m2": -1.41, "asymmetry": 0.21}, "N1": {"Vzz_1e21_V_per_m2": 1.02, "asymmetry": 0.85, "Vzz_axis": "at 27° to its shortest bond (to Si)", "isotope": "14N", "quadrupole_coupling_size_MHz": 0.504, "highest_NQR_line_MHz": 0.486}, "N2": {"Vzz_1e21_V_per_m2": 0.82, "asymmetry": 0.95, "Vzz_axis": "at 23° to its shortest bond (to Si)", "isotope": "14N", "quadrupole_coupling_size_MHz": 0.407, "highest_NQR_line_MHz": 0.402}, "N3": {"Vzz_1e21_V_per_m2": -1.1, "asymmetry": 0.57, "Vzz_axis": "at 64° to its shortest bond (to Si)", "isotope": "14N", "quadrupole_coupling_size_MHz": 0.546, "highest_NQR_line_MHz": 0.487}}}, "structure": {"cell": {"a": 5.465, "b": 10.934, "c": 12.015}, "sites": [["La", "8f", 0, 0.0592, 0.141], ["La", "8f", 0, 0.1391, 0.572], ["Si", "8f", 0, 0.2437, 0.3328], ["N", "8e", 0.25, 0.2764, 0.25], ["N", "8f", 0, 0.0847, 0.3615], ["N", "8f", 0, 0.1577, 0.9477]], "relaxed_in": "r²SCAN", "starting_structure": "a calculated one from the Alexandria database"}, "ground_state": {"method": "r²SCAN", "program": "dft", "energy_above_hull_meV_per_atom": 35, "magnetic_order": "none"}, "notes_on_the_results": {"notes": ["By Löwdin's projections, N1's p orbital along the axis of Vzz holds 1.44 electrons, and the two across it 1.52 each on average; N2's p orbital along the axis of Vzz holds 1.41 electrons, and the two across it 1.44 each on average; N3's p orbital along the axis of Vzz holds 1.46 electrons, and the two across it 1.42 each on average. These counts move charge from anions to cations, so they compare only between sites with like neighbours, and to about 0.03 electron. In our tests an imbalance of under 0.2 electron followed the gradient poorly.", "At La1, La2 and Si, a coarser mesh of k-points may change the gradient by up to a quarter, or by 0.04 × 10²¹ V/m² where it is small.", "Where the asymmetry is near 1, Vzz's sign and axis say little."]}, "run_times": {"this_property": ["r²SCAN single point with electric field gradients, 2 runs (24 atoms): 17 s (240 k-points) and 26 s (576 k-points) on 16 vCPUs (AMD EPYC).", "r²SCAN single point (24 atoms, 240 k-points): 23 s on 16 vCPUs (AMD EPYC).", "Together these used 18 vCPU-minutes."]}}